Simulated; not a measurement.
{"material": "amorphous Ta₅₉Y₃₅Ti₆ oxide", "nominal_atomic_percent": {"O": 67.95, "Ta": 18.91, "Ti": 1.92, "Y": 11.22}, "how_its_cells_were_made": "The learned potential PET-MAD-S 1.6 cooled 6 melts of about 100 atoms (starting temperature 3900 to 4500 K) at 87 to 99 K/ps, with its pressure corrected to DFT's, to 45% of their starting temperature, and then to 300 K in a few ps. VASP, in r²SCAN+rVV10 without spin, then relaxed each glass's atoms and volume at 0 K. Springs kept the hot anions from pairing. So fast a quench leaves more disorder than a real glass has, and the composition may really crystallise or unmix.", "cell": "Number 3 of 6. One cell's values scatter about the glass's.", "atoms_in_the_cell": {"O": 68, "Ta": 19, "Ti": 2, "Y": 11}, "structure": {"method": "A learned potential's quench, last relaxed in r²SCAN+rVV10 by our DFT code.", "cubic_cell_side_angstrom": 10.939, "positions_angstrom": {"O": [[8.8, 3.79, 0.01], [9.19, 7.4, 7.64], [1.57, 6.25, 4.79], [4.36, 10.54, 8.09], [0.13, 3.42, 5.48], [3.86, 4.95, 2.77], [1.41, 1.1, 4.25], [4.27, 8.61, 6.5], [2.13, 10.78, 2.18], [4.2, 10.43, 3.67], [5.66, 3.81, 7.05], [9.58, 9.62, 9.63], [8.54, 5.37, 3.32], [4.13, 2.37, 8.69], [8.15, 0.52, 0.81], [10.01, 5.63, 5.59], [9.5, 0.46, 4.77], [5.02, 4.09, 0.1], [1.89, 8.02, 6.81], [8.38, 3.33, 4.87], [4.13, 1.91, 2.76], [6.07, 9.63, 9.75], [1.96, 3.57, 3.45], [3.41, 2.68, 5.69], [0.62, 9.43, 3.96], [7.84, 2.16, 7.46], [10.06, 7.55, 4.05], [5.74, 7.99, 2.5], [6.68, 1.22, 5.21], [0.13, 7.5, 0.14], [10.41, 0.31, 7.39], [6.16, 7.04, 8.57], [3.14, 5.36, 6.47], [7.04, 5.6, 1.2], [9.23, 9.06, 5.75], [2.59, 5.46, 0.26], [6.86, 4.8, 9.46], [7.4, 7.46, 4.49], [2.73, 8.36, 4.2], [7.72, 8.67, 0.58], [7.64, 10.03, 3.61], [3.6, 8.3, 8.94], [9.91, 2.78, 2.84], [1.84, 0.39, 8.55], [10.1, 1.85, 9.33], [3.7, 1.33, 0.22], [4.91, 7.14, 0.02], [0.09, 5.34, 2.63], [0.07, 0.2, 0.17], [1.9, 7.04, 2.11], [1.84, 3.38, 7.84], [1.47, 3.36, 1.0], [6.85, 2.87, 2.13], [6.96, 2.28, 10.03], [7.56, 5.84, 6.51], [5.8, 10.66, 1.32], [8.89, 6.66, 9.99], [9.95, 0.06, 2.42], [5.64, 3.85, 4.47], [3.8, 9.37, 0.74], [9.63, 8.68, 2.04], [2.37, 10.59, 6.1], [4.88, 6.84, 4.8], [9.16, 4.49, 8.24], [1.02, 9.09, 9.04], [0.64, 6.31, 8.67], [6.72, 9.45, 6.84], [3.88, 5.05, 8.88]], "Ta": [[9.28, 10.09, 0.7], [1.98, 4.99, 2.02], [2.31, 10.38, 4.18], [8.85, 7.13, 5.62], [7.9, 6.02, 8.35], [9.96, 4.25, 4.02], [5.85, 8.73, 0.81], [6.88, 2.93, 5.84], [2.61, 9.54, 7.78], [3.98, 0.16, 1.7], [10.49, 7.62, 9.31], [3.23, 7.11, 5.64], [5.49, 8.86, 8.14], [9.51, 9.61, 3.84], [3.82, 3.31, 3.87], [6.92, 3.79, 0.58], [8.63, 2.93, 9.2], [0.09, 0.03, 9.18], [3.8, 3.67, 7.35]], "Ti": [[5.2, 5.64, 9.92], [1.01, 7.53, 3.64]], "Y": [[5.3, 0.85, 9.73], [0.67, 1.6, 2.15], [1.08, 1.65, 6.36], [5.82, 9.03, 4.56], [8.13, 1.33, 3.09], [2.9, 3.4, 10.29], [6.25, 5.83, 3.37], [9.19, 6.55, 1.39], [2.54, 7.67, 10.9], [0.82, 5.13, 6.82], [8.39, 0.05, 6.52]]}}, "density": {"method": "The volume that VASP's r²SCAN+rVV10 gave after the learned potential's quench.", "known_error": "It was 4% from the measured density (root mean square) in 45 oxide glasses and dense films.", "g_per_cm3": 7.1}, "thermal_conductivity": {"method": "Calculated by the harmonic theory of Allen and Feldman, in r²SCAN+rVV10 without spin, by our plane-wave PAW DFT code. That relaxed the cell's atoms again at its volume, to 0.003 eV/Å, and found its force constants by perturbation theory, at 500 eV and Γ. They were interpolated to 4×4×4 wavevectors, with the long-ranged forces of the Born charges. A mode's diffusivity sums its couplings to the others by the heat flux, and we gave that sum's delta function a Gaussian's standard deviation of 1.1 meV, which is four spacings of the lower half of the modes. The modes have Bose–Einstein statistics, and the structure is frozen at every temperature. Anharmonicity, the long free paths of sound waves, any electrons' heat and a film's interfaces are left out.", "known_error": "It usually reads low, and it failed its check on films. For about 55 bulk oxide glasses at room temperature, it gave a median 0.8 of the measured value, and 0.65 to 1.1 for eight in ten. About a quarter of those were measured as diffusivities, which we multiplied by our own heat capacities. For 19 oxide and nitride films the median was 0.8 too, but that range was 0.5 to 1.6, and it predicted the changes between one laboratory's films no better than assuming none. In–Zn and In–Ga–Zn oxides read 0.45 to 0.75, and no oxide of Hf or Zr could be checked. Other temperatures are nearly unchecked, and the cold values can be much lower still, as Si₃N₄'s was at 100 K.", "at_300_k_w_per_m_k": 0.786, "along_x_y_and_z_at_300_k_w_per_m_k": [0.733, 0.786, 0.839], "by_temperature_w_per_m_k": {"100 K": 0.404, "150 K": 0.55, "200 K": 0.655, "250 K": 0.731, "300 K": 0.786, "400 K": 0.854, "500 K": 0.893, "600 K": 0.916}}, "dielectric_response": {"method": "Perturbation theory in r²SCAN+rVV10 by our DFT code, on a shifted 2×2×2 mesh, with the ions' part from the harmonic modes at Γ. One soft mode can dominate that part in a cell.", "known_error": "These weren't themselves checked against measurements. In 356 oxide cells both constants were a median 2% above those of a method in VASP, whose static constant erred by about 25% against measured oxides. That one was 1.6 to 1.8 times too high for five of nine films with much La or Zr, and only 0.4 to 0.6 of the four highest measured constants, those of Nb₂O₅, SrTa₂O₆, LaLuO₃ and a bismuth borate.", "electronic_dielectric_constant": 4.3, "static_dielectric_constant": 17.9, "mean_born_charges_e": {"O": -2.42, "Ta": 5.78, "Ti": 4.49, "Y": 4.13}}, "run_times": ["r²SCAN+rVV10 relaxation, perturbation theory with a field and Allen–Feldman sums in our DFT code (100 atoms): 896 s on 16 vCPUs (Intel Xeon)."]}